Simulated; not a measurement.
{"formula": "SrMoO4", "space_group": "P2_1/c", "property": "doping limits", "method": {"name": "r²SCAN supercells of the charged native defects, at one k-point, corrected for their size, and set against HSE06's band edges", "program": "VASP 6.6.1, with our DFT code for the band edges and the permittivity, and pydefect 0.10.1 for the correction", "known_error": "Where two crystals' limits differed by 0.75 eV or more, the one with the lower value had reached the higher measured carrier density in 26 of 26 p-type pairs, mostly against three oxides, and 36 of 47 n-type ones, and in wide gaps the limits can be too hopeful by 0.7 eV or more."}, "notes": ["The limits are from vacancies of Sr, Mo and O; the vacancy of a whole MoO₄ ion; interstitial Sr, Mo and O; the antisites O on Sr, O on Mo, Sr on O, Mo on O, Mo on Sr and Sr on Mo. Of the sites of O, only three were calculated. Net charges are in brackets, with any spin. With its electrons paired, each is taken at its usual charges, or, if it has none, at growing charges of both signs, up to one that is too great for it, and beyond 4 only as far as its ions' full charges lead. Unpaired electrons are tried where one of those states has a level for them. A listed state needn't be the defect's stable one anywhere in the gap, and at a high charge may include carriers that the host traps beside it. No molecular ion was calculated as an interstitial. The supercell has 72 atoms, and its images lie 10.3 Å apart. There, at one mean-value k-point, away from Γ, VASP relaxed 86 defect structures with PBEsol, and then, with r²SCAN, each defect's best at each charge that it held. A relaxation stops, often at its first step in the second functional, once it is predicted to gain under 4 meV more in the first or 8 meV in the second, and that gain is counted. One that runs out of steps may have up to 50 meV left. The size correction (after Kumagai and Oba) uses a static permittivity of 7.6 to 11.5 by axis.", "A limit is the Fermi level at which the first of these native defects costs nothing, and says nothing of whether a dopant dissolves or is shallow.", "Aligned by the mean electrostatic potential, HSE06's valence-band top lies 0.71 eV below r²SCAN's, and its conduction-band bottom 0.40 eV above r²SCAN's, whose gap is 4.64 eV with the supercell's settings. HSE06 can make a gap this wide too narrow, and both limits too hopeful. In our tests the limits were up to 0.7 eV too hopeful in main-group oxides and nitrides, and the gaps fell shortest in salts, while those of titanates and a tantalate were about right. The chemical potentials are bounded by the crystal's competing phases, calculated in our DFT code with r²SCAN at 0 K, and by O₂ at 1000 K and 1 bar, with free energies from CODATA and the NIST-JANAF tables. Any lower form of its own formula is ignored.", "The remaining notes are on the crystal's structure and ground state.", "In a wide-gap oxide of Ti, V, Nb, Ta, Mo or W, the gap in r²SCAN is typically 0 to 15% below the measured edge of absorption, by our tests."], "values": {"host_band_gap_eV": 5.74, "p_type_limit_above_valence_band_eV": 2.07, "n_type_limit_below_conduction_band_eV": null, "growth_for_these_limits": "the best for each doping"}, "structure": {"cell": {"a": 7.088, "b": 7.521, "c": 8.726, "beta": 126.66}, "sites": [["Sr", "4e", 0.1727, 0.1522, 0.2731], ["Mo", "4e", 0.3152, 0.6653, 0.1965], ["O", "4e", 0.1239, 0.6498, 0.6116], ["O", "4e", 0.1845, 0.0025, 0.7486], ["O", "4e", 0.3373, 0.6043, 0.0128], ["O", "4e", 0.392, 0.2188, 0.113]], "relaxed_in": "r²SCAN", "starting_structure": "a guess, made by putting other elements into another crystal's structure, and relaxing or resizing it with learned potentials"}, "ground_state": {"method": "r²SCAN", "program": "our DFT code", "energy_above_hull_meV_per_atom": 53, "magnetic_order": "none"}, "notes_on_the_results": {"notes": ["p-type limit: 2.07 eV, counted from the valence-band top into the gap. With the Fermi level there, the O vacancy (2+) and the MoO₄ vacancy (2+) cost nothing. This is in the growth that favours p-type doping most, with chemical potentials, counted from the elements at 0 K, of −6.28 eV for Sr, −5.63 eV for Mo and −1.10 eV for O, in equilibrium with O₂ gas at 1000 K and 1 bar.", "In that growth, with the Fermi level at the valence-band top, the formation energies, in the order in which the donors would pin it, are −4.13 eV for the O vacancy (2+), −4.13 eV for the MoO₄ vacancy (2+), −1.98 eV for interstitial Sr (2+), −2.74 eV for Mo on O (5+, spin 1/2), −0.79 eV for Mo on O (4+), 1.62 eV for Mo on O (3+, spin 1/2), 2.67 eV for O on Sr (3+, spin 1/2), 2.96 eV for O on Sr (2+), 4.44 eV for Mo on O (2+), 2.36 eV for interstitial Sr (+, spin 1/2), 6.32 eV for O on Mo (2+, spin 1), 3.75 eV for O on Sr (+, spin 1/2) and 8.14 eV for Mo on O (+, spin 1/2). For the O vacancy (+), interstitial Mo (6+), O on Sr (4+), O on Mo (4+), Sr on O (2+), Sr on O (4+), Mo on O (6+), Mo on O (8+) and Mo on Sr (4+) there is only a rough estimate from PBEsol, by which each would pin the Fermi level later. Around the O vacancy (2+), one O atom nearby moves 2.0 Å, to lie between two empty sites, and then has 1 Mo at 1.74 Å and 1 Sr at 2.49 Å.", "n-type limit: not settled, since the whole cell rearranged around O on Sr (4−) and Sr on Mo (4−), which might pin first. The structures that did settle put it at 0.29 eV or more, counted from the conduction-band bottom into the gap. With the Fermi level at that value, interstitial O (2−) costs nothing. This is with chemical potentials, counted from the elements at 0 K, of −3.07 eV for Sr, −0.70 eV for Mo and −3.13 eV for O, in equilibrium with solid Sr₃MoO₆ (structure by analogy) and solid SrMoO₃ from the Materials Project.", "In that growth, with the Fermi level at the conduction-band bottom, the formation energies, in the order in which the acceptors would pin it, are −0.57 eV for interstitial O (2−), −0.36 eV for interstitial O (3−, spin 1/2), 0.12 eV for the Sr vacancy (2−), 6.51 eV for O on Mo (4−), 1.83 eV for interstitial O (−, spin 1/2), 4.33 eV for O on Sr (2−), 4.37 eV for Mo on O (2−), 7.66 eV for O on Mo (3−, spin 1/2), 5.27 eV for Sr on O (2−), 4.22 eV for Mo on O (−, spin 1/2), 4.64 eV for Sr on O (−, spin 3/2), 10.31 eV for O on Mo (2−), 5.32 eV for the Sr vacancy (−, spin 1/2), 7.81 eV for O on Sr (−, spin 1/2) and 13.04 eV for O on Mo (−, spin 1/2). Where a defect costs more at a greater charge, by these energies it never takes that charge with the Fermi level in the gap. For the Mo vacancy (6−), O on Mo (6−), a lower form of Sr on O (2−), Sr on O (4−), a lower form of Mo on O (2−) and Mo on O (4−) there is only a rough estimate from PBEsol, by which each would pin the Fermi level later. Interstitial O (2−) has 2 Mo at 1.93 to 2.12 Å and 1 Sr at 2.51 Å, and one O atom has moved 0.7 Å away from it.", "The O vacancy (3+) is left out, since it doesn't hold that charge here, and takes electrons from the valence band or from distant atoms. O on Sr (3−) and O on Mo (8−) are left out, since each doesn't hold that charge here, and gives electrons to the conduction band or to distant atoms. Whether a defect holds a charge was tested only in PBEsol or r²SCAN, so a state that is left out might be held with the Fermi level between r²SCAN's band edge and HSE06's. One of the runs for O on Mo (2+, spin 1) gave no usable energy, so a cheaper form may have been missed. A hole or an electron in a wide orbital that is made of a band's own states is taken to move with that band's edge from r²SCAN to HSE06. The formation energies above include that change, which is 0.71 eV for the Sr vacancy (−, spin 1/2).", "The remaining notes are on the crystal's structure and ground state.", "The crystal lies 53 meV per atom above another structure of this formula, one from the Materials Project in space group I4_1/a."]}, "run_times": {"this_property": ["Our DFT code, r²SCAN single point (24 atoms, 30 k-points): 12 s on 4 vCPUs (AMD EPYC).", "Our DFT code, HSE06 single point with band energies (24 atoms, 20 k-points, bands at 5 k-points): 2.6 min on 16 vCPUs (AMD EPYC).", "Our DFT code, r²SCAN single point with band energies (24 atoms, 48 k-points, bands at 4 k-points): 15 s on 4 vCPUs (AMD EPYC).", "Our DFT code, r²SCAN DFPT Γ-point phonons, permittivity and Born charges with their ground state (24 atoms, 30 k-points, further k-points of its own for the field's response): 71 s on 16 vCPUs (AMD EPYC).", "pydefect, finite-size charge corrections, 115 runs: 2 to 4 s each on 4 vCPUs, summing to 4.5 min.", "Its runs, timed or not, include those on the perfect crystal, and any on an element, but not those behind its hull of competing phases."]}}